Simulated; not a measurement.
{"formula": "VMo2Ir3", "space_group": "Pmmm", "property": "Mössbauer parameters", "of": {"nucleus": "193Ir"}, "method": {"name": "r²SCAN", "program": "dft", "known_error": "These runs use's own PAW data, which differ from the ground state's."}, "notes": ["Spin–orbit coupling is left out, which can move the gradients at and beside Ir. In our tests it moved some heavy elements' by next to nothing, and Bi's in Bi₂Se₃ by over half."], "caution": "Some of these results are doubtful; see the notes after them.", "values": {"sites": {"Ir1": {"isomer_shift_mm_per_s": 1.12, "quadrupole_splitting_mm_per_s": -0.06}, "Ir2": {"isomer_shift_mm_per_s": 1.14, "quadrupole_splitting_mm_per_s": 0.69, "Vzz_1e21_V_per_m2": 4.49, "asymmetry": 0.08, "Vzz_axis": "along b"}}, "mean_isomer_shift_mm_per_s": 1.13}, "structure": {"cell": {"a": 2.744, "b": 3.837, "c": 8.211}, "sites": [["V", "1a", 0, 0, 0], ["Mo", "2q", 0, 0, 0.3312], ["Ir", "1h", 0.5, 0.5, 0.5], ["Ir", "2t", 0.5, 0.5, 0.1631]], "relaxed_in": "r²SCAN", "starting_structure": "a calculated one from the Alexandria database"}, "ground_state": {"method": "r²SCAN", "program": "dft", "energy_above_hull_meV_per_atom": 39, "magnetic_order": "none"}, "notes_on_the_results": {"notes": ["The parameters are for atoms at rest. Velocities are for the γ ray of 73 keV. The splitting has the sign of eQVzz, for the ground level's tabulated quadrupole moment Q of +751 mb (Stone, IAEA, INDC(NDS)-0833, 2021). A site's number counts its element's sites in the structure's order.", "At Ir1, a coarser mesh of k-points changes the quadrupole splitting by 0.03 mm/s.", "So its gradient, in 10²¹ V/m², isn't given as a value: Vzz = −0.37 along a (towards a neighbouring Ir) and η = 0.67.", "By Löwdin's projections in the DFT code, Ir1's d orbitals hold 7.87 electrons, and dxy + dx²−y² − (dxz + dyz)/2 − dz² is +0.02, with z along the axis of Vzz; Ir2's d orbitals hold 7.89 electrons, and dxy + dx²−y² − (dxz + dyz)/2 − dz² is 0.00, with z along the axis of Vzz. These counts move charge from anions to cations, so they compare only between sites with like neighbours, and to about 0.03 electron. A positive imbalance makes Vzz more positive, but uneven p orbitals, which aren't counted, often outweigh it.", "The isomer shift is against Ir metal, from the density at the nucleus by a straight line that is fitted to the measured shifts of 7 sites. So few sites make the known error itself unsure, and five of them are complex ions, which we calculated in salts of our own choice."]}, "run_times": {"this_property": ["r²SCAN single point with electric field gradients (6 atoms, 4,410 k-points): 3.0 min on 4 vCPUs (Intel Xeon).", "r²SCAN single point with electric field gradients on a coarser k-mesh as a check (6 atoms, 2,184 k-points): 40 s on 4 vCPUs (Intel Xeon).", "r²SCAN single point (6 atoms, 990 k-points): 25 s on 4 vCPUs (AMD EPYC).", "Together these used 16 vCPU-minutes."]}}